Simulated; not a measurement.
{"formula": "CsAuSe2", "space_group": "P4/mbm", "property": "electric field gradients and quadrupole couplings", "method": {"name": "r²SCAN+rVV10", "program": "dft", "known_error": "These runs use's own PAW data, which differ from the ground state's."}, "notes": ["The gradients are for atoms at rest. Vzz is the tensor's principal value of largest size. A coupling is the size of eQVzz/h, for the isotope's tabulated quadrupole moment Q (Stone, IAEA, INDC(NDS)-0833, 2021).", "Spin–orbit coupling is left out, which can move the gradients at and beside Au. In our tests it moved some heavy elements' by next to nothing, and Bi's in Bi₂Se₃ by over half."], "caution": "The crystal's structure or ground state is in some doubt; see the notes after the results.", "values": {"sites": {"Cs": {"Vzz_1e21_V_per_m2": 6.13, "asymmetry": 0.0, "isotope": "133Cs", "quadrupole_coupling_size_MHz": 0.508, "highest_NQR_line_MHz": 0.109}, "Au": {"Vzz_1e21_V_per_m2": 20.2, "asymmetry": 0.49, "Vzz_axis": "at right angles to c", "isotope": "197Au", "quadrupole_coupling_size_MHz": 267, "highest_NQR_line_MHz": 139}, "Se": {"Vzz_1e21_V_per_m2": -39.4, "asymmetry": 0.1}}}, "structure": {"cell": {"a": 8.215, "c": 3.744}, "sites": [["Cs", "2a", 0, 0, 0], ["Au", "2d", 0, 0.5, 0], ["Se", "4h", 0.1414, 0.6414, 0.5]], "relaxed_in": "r²SCAN+rVV10", "starting_structure": "a calculated one, made by putting other elements into a structure from the Materials Project or the Crystallography Open Database and relaxing it with the learned potential PET-OMat"}, "ground_state": {"method": "r²SCAN+rVV10", "program": "dft", "energy_above_hull_meV_per_atom": 0, "magnetic_order": "none"}, "notes_on_the_results": {"notes": ["By Löwdin's projections in the DFT code, Au's d orbitals hold 9.44 electrons, and dxy + dx²−y² − (dxz + dyz)/2 − dz² is −0.39, with z along the axis of Vzz. These counts move charge from anions to cations, so they compare only between sites with like neighbours, and to about 0.03 electron. A positive imbalance makes Vzz more positive, but uneven p orbitals, which aren't counted, often outweigh it.", "The gradient at Au is less sure than the known error says. Those of linear gold(I) were 11 to 38% too small, and those of square-planar gold(III) up to 1.9 mm/s off, most of all where the measured one is near zero.", "The remaining notes are on the crystal's structure and ground state.", "Learned potentials relaxed some other structures of this formula and put them higher, and DFT didn't calculate them, so one may still be lower.", "At its size, the gap in r²SCAN+rVV10 is typically 20 to 40% too narrow, by our tests, and can be under half the real one."]}, "run_times": {"this_property": ["r²SCAN+rVV10 single point with electric field gradients (8 atoms, 160 k-points): 21 s on 4 vCPUs (Intel Xeon).", "r²SCAN+rVV10 single point (8 atoms, 160 k-points): 26 s on 4 vCPUs (Intel Xeon).", "Together these used 3.1 vCPU-minutes."]}}